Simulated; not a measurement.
{"formula": "RbMnOsO6", "space_group": "P312", "property": "refractive index and optical absorption", "method": {"name": "r²SCAN by independent particles, moved to HSE06's gap, without excitons, local fields, phonons or spin–orbit coupling", "program": "dft", "known_error": "We have no test on magnets, and in our tests on 54 other crystals with direct gaps over 1.2 eV, it missed the refractive index measured below the gap by 3% on average."}, "notes": ["Spin–orbit coupling, which is left out, may change the gap and this spectrum.", "The onsets share the error of HSE06's gap. In our tests on 44 magnetic insulators of 3d metals, HSE06 missed the measured gap, mostly an edge of absorption, by 0.7 eV on average, and was usually too wide.", "The remaining notes are on the crystal's structure and ground state.", "With spin–orbit coupling a gap in r²SCAN is usually too narrow, so it needn't be nearer the real one than the gap without.", "The magnetic orders were compared without spin–orbit coupling, which is strong on Os, and can change which is lowest.", "r²SCAN can choose the wrong magnetic order, or give one to a crystal that really has none."], "caution": "Some of these results are doubtful; see the notes after them.", "values": {"refractive_index_at_long_wavelengths": 2.32, "electronic_permittivity": 5.37, "refractive_index_at_589_nm": 2.53, "refractive_index_at_589_nm_by_polarisation": {"across c": 2.69, "along c": 2.18}, "birefringence_at_long_wavelengths": 0.361, "birefringence_at_589_nm": 0.524, "abbe_number": null, "onset_of_direct_absorption_at_1_per_μm_eV": 1.81, "onset_above_band_gap_eV": 0.03, "onset_of_direct_absorption_at_10_per_μm_eV": 2.88, "direct_absorption_at_589_nm_per_μm": 1.6, "efficiency_of_an_ideal_solar_cell_0.5_μm_thick_by_direct_absorption_percent": 22.1}, "structure": {"cell": {"a": 5.076, "c": 6.237}, "sites": [["Rb", "1a", 0, 0, 0], ["Mn", "1d", "1/3", "2/3", 0.5], ["Os", "1f", "2/3", "1/3", 0.5], ["O", "6l", 0.3986, 0.0002, 0.67]], "relaxed_in": "r²SCAN", "starting_structure": "a calculated one from the Alexandria database"}, "ground_state": {"method": "r²SCAN", "program": "dft", "energy_above_hull_meV_per_atom": 64, "magnetic_order": "antiferromagnetic"}, "notes_on_the_results": {"notes": ["Every transition is moved up by 1.12 eV, which makes the least direct gap 1.81 eV, as in HSE06. The band gap in HSE06 is 1.78 eV, and without phonons nothing is absorbed between the two.", "The transition across r²SCAN's least direct gap is forbidden or nearly so: its Kane energy 2|p|²/m is under 0.01 eV. No transition at that point up to 3.0 eV higher has a mean Kane energy of 1 eV.", "Some polarisation reaches 1 per μm at 1.81 eV, and at 2.21 eV all of them do, a spread of 0.41 eV. By axis, it is first reached at 1.81 eV across c and 1.89 eV along c. In between, the strongest absorption falls back to 1.7 per μm, at 2.16 eV.", "Up to 9 eV, the mean ε₂, smoothed by 0.1 eV, has peaks of 0.77 at 2.3 eV, 6.8 at 3.3 eV and 5.6 at 4.8 eV.", "Light of 589 nm lies above the direct gap, so the index there is the real part of a complex one, which we haven't tested and which can change fast with the wavelength. The mean index rises by 0.1180 from 656 to 486 nm, for an Abbe number of 13.0, which doesn't count, since the crystal absorbs at or near those wavelengths.", "Sunlight (AM1.5G) offers 20.1 mA/cm² above the band gap of 1.78 eV, of which a film 500 nm thick on a mirror, with no reflection at its front, absorbs 16.3. With only the radiative loss of a perfect absorber with that gap, a film's efficiency would be 22.1%. That is as uncertain as the absorption near the edge.", "The shift exceeds the gap that it corrects, so the strength of the absorption near the edge is uncertain. Where that absorption is strong, the index is uncertain too, even at long wavelengths. In a magnet one shift for all transitions is crude, and those within an ion's own shell, which colour many such crystals, are missing. Its magnetic order, with its orbitals, has less symmetry than the given structure, and so adds to any difference between polarisations. Domains, or warmth, would average that part out. If p, d or f levels of Os form a band edge, spin–orbit coupling mixes them, which can brighten a weak or forbidden transition, though not one that parity forbids, and can shrink the spread between polarisations.", "The order of its spins splits polarisations that the given structure makes alike, so the spread of the onsets is unsure, and the birefringence may owe something to that order.", "The remaining notes are on the crystal's structure and ground state.", "In its magnetic order, a distortion shifts atoms by up to 0.05 Å, which is averaged out in the structure that is given.", "The ground state's band edges weren't searched for again with spin–orbit coupling, so its gap with that may be too wide.", "Without a U, the gap in r²SCAN of a compound with moments on an open d shell can be several times too narrow."]}, "run_times": {"this_property": ["HSE06 single point with band energies (36 atoms, 16 k-points, bands at 4 k-points, spin-polarised): 2.4 min on 32 vCPUs (Intel Xeon).", "r²SCAN single point with independent-particle optics (36 atoms, 128 k-points, 307 bands, k·p interpolation between the k-points, spin-polarised): 8.3 min on 16 vCPUs (Intel Xeon).", "r²SCAN single point with independent-particle optics (36 atoms, 128 k-points, 1 k-point for the optics, 87 empty bands, spin-polarised): 7.8 min on 16 vCPUs (Intel Xeon).", "Together these used 5.5 vCPU-hours."]}}